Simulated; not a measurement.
{"series": "Responses to fields and strains: Fluorite oxides with 8 Ge on cation sites, in a cell of 32 formula units, stress-free", "what_changes": "the host", "about": "These values are gathered from the members' own records, and the series may have further members that aren't given here. A pair of members is compared in the methods that have both. The methods disagree on it if two put it in opposite orders, each by more than any stated margin, and it's otherwise too close to tell if one is within that margin. Signs are counted likewise. A percentage is null where the mean size is within the margin. Agreement between methods doesn't show that they're right.", "quantities": [{"quantity": "the tetragonal phase's mean static permittivity", "methods_and_checks": ["DFT, for one domain at 0 K, from structures that the learned potential PET-MAD proposed. Each functional has its own relaxations. Against measurements, the static permittivity of stress-free cells in r²SCAN+rVV10 had errors of −31 to +145% (8 values) in HfO2 and its alloys and −11 to +27% (6 values) in ZrO2 and its alloys."], "members": [{"member": "Hf0.5Zr0.5O2", "note": "In every method the tetragonal cell has distorted with the cell's own period, and only 29 to 50% of the Hf and Zr that could have eight bonds keep them. That can halve its permittivity. In r²SCAN+rVV10 the tetragonal cell would deform if it were wholly free, so its permittivity is only that of a held cell. The other methods weren't tested for that. The tetragonal phase's atoms moved further after its cell was relaxed, which leaves a stress of 0.6 GPa in LDA.", "PBEsol": 30.8, "LDA": 30.7, "HSE06": 26.0}, {"member": "HfO2", "note": "In every method the tetragonal cell has distorted with the cell's own period, and only 29 to 46% of the Hf and Zr that could have eight bonds keep them. That can halve its permittivity. In r²SCAN+rVV10 the tetragonal cell would deform if it were wholly free, so its permittivity is only that of a held cell. The other methods weren't tested for that.", "PBEsol": 31.3, "LDA": 38.3, "HSE06": 24.9}, {"member": "ZrO2", "note": "In every method the tetragonal cell has distorted with the cell's own period, and only 54 to 67% of the Hf and Zr that could have eight bonds keep them. That can halve its permittivity.", "r²SCAN+rVV10": 30.2, "r²SCAN": 30.3, "PBEsol": 32.9, "LDA": 31.5, "HSE06": 30.2}]}, {"quantity": "the monoclinic phase's mean static permittivity", "methods_and_checks": ["DFT, for one domain at 0 K, from structures that the learned potential PET-MAD proposed. Each functional has its own relaxations. Against measurements, the static permittivity of stress-free cells in r²SCAN+rVV10 had errors of −31 to +145% (8 values) in HfO2 and its alloys and −11 to +27% (6 values) in ZrO2 and its alloys."], "members": [{"member": "Hf0.5Zr0.5O2", "note": "In every method the monoclinic cell lies 27 to 33% of the way from the pure phase to the polar phase, so its permittivity can be far from an undistorted one's.", "r²SCAN+rVV10": 21.4, "r²SCAN": 21.0, "PBEsol": 21.5, "LDA": 20.2, "HSE06": 20.1}, {"member": "HfO2", "note": "In every method the monoclinic cell lies 26 to 30% of the way from the pure phase to the polar phase, so its permittivity can be far from an undistorted one's.", "r²SCAN+rVV10": 20.8, "r²SCAN": 21.6, "PBEsol": 22.5, "LDA": 20.2, "HSE06": 19.9}, {"member": "ZrO2", "note": "In every method the monoclinic cell lies 28 to 35% of the way from the pure phase to the polar phase, so its permittivity can be far from an undistorted one's.", "r²SCAN+rVV10": 22.7, "r²SCAN": 22.1, "PBEsol": 23.6, "LDA": 22.3, "HSE06": 20.6}], "agreement": {"margin": 0.2, "all methods": {"on_each_member's_sign": {"agree": 3, "disagree": 0}, "on_each_pair's_order": {"agree": 2, "disagree": 1}}, "r²SCAN against r²SCAN+rVV10": {"on_each_member's_sign": {"agree": 3, "disagree": 0}, "on_each_pair's_order": {"agree": 2, "disagree": 1}, "mean_difference": -0.0667, "mean_absolute_difference_as_percent_of_the_mean_size": 2.8, "mean_absolute_difference_in_changes_between_members_as_percent_of_their_mean_size": 73.7}, "PBEsol against r²SCAN+rVV10": {"on_each_member's_sign": {"agree": 3, "disagree": 0}, "on_each_pair's_order": {"agree": 2, "disagree": 1}, "mean_difference": 0.9, "mean_absolute_difference_as_percent_of_the_mean_size": 4.2, "mean_absolute_difference_in_changes_between_members_as_percent_of_their_mean_size": 84.2}, "LDA against r²SCAN+rVV10": {"on_each_member's_sign": {"agree": 3, "disagree": 0}, "on_each_pair's_order": {"agree": 2, "disagree": 0, "too_close_to_tell": 1}, "mean_difference": -0.733, "mean_absolute_difference_as_percent_of_the_mean_size": 3.4, "mean_absolute_difference_in_changes_between_members_as_percent_of_their_mean_size": 42.1}, "HSE06 against r²SCAN+rVV10": {"on_each_member's_sign": {"agree": 3, "disagree": 0}, "on_each_pair's_order": {"agree": 2, "disagree": 0, "too_close_to_tell": 1}, "mean_difference": -1.43, "mean_absolute_difference_as_percent_of_the_mean_size": 6.6, "mean_absolute_difference_in_changes_between_members_as_percent_of_their_mean_size": 63.2}}}]}